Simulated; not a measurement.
{"formula": "HfSe", "space_group": "P-6m2", "property": "plasma frequency and Fermi velocity", "method": {"name": "r²SCAN", "program": "The DFT code and BoltzTraP2 26.3.1", "known_error": "In our tests on 28 metals, its plasma frequencies missed the measured ones by 13% in the median and were mostly too high, most of all in the magnets Fe and FeSn, at 1.7 and 2.6 times the measured."}, "notes": ["BoltzTraP2 interpolated the bands from 6786 irreducible k-points. The sums over the Fermi surface are at 300 K, without spin–orbit coupling. The plasma frequency is Drude's, unscreened. All electrons are taken to have one mean free path λ, which isn't calculated. Correlations that make electrons heavier are left out."], "caution": "Some of these results are doubtful; see the notes after them.", "values": {"plasma_frequency_eV": 0.97, "rms_fermi_velocity_1e5_m_per_s": 3.28, "resistivity_times_mean_free_path_1e-16_ohm_m2": 212, "lowest_plasma_frequency_eV": 0.86, "highest_plasma_frequency_eV": 1.16, "resistivity_times_mean_free_path_along_best_axis_1e-16_ohm_m2": 176, "resistivity_times_mean_free_path_along_worst_axis_1e-16_ohm_m2": 236}, "structure": {"cell": {"a": 3.515, "c": 3.613}, "sites": [["Hf", "1a", 0, 0, 0], ["Se", "1d", "1/3", "2/3", 0.5]], "relaxed_in": "r²SCAN", "starting_structure": "a calculated one from the Alexandria database"}, "ground_state": {"method": "r²SCAN", "program": "dft", "energy_above_hull_meV_per_atom": 0, "magnetic_order": "none"}, "notes_on_the_results": {"notes": ["The plasma frequency is 0.86 eV in the ab plane and 1.16 along c, with a root mean square of 0.97.", "The resistivity times λ is 236 × 10⁻¹⁶ Ω m² in the ab plane and 176 along c, with a harmonic mean of 212.", "In this method it has few carriers, whose number rests on a slight overlap of the bands, so these figures are only rough.", "The remaining notes are on the crystal's structure and ground state.", "Spin–orbit coupling takes the ground state's density of states at the Fermi level from 0.06 to 0.09 per eV per atom."]}, "run_times": {"this_property": ["r²SCAN single point with band energies, 8 runs (2 atoms, 11×11×11 k-mesh): from 8 s (bands at 320 k-points) to 16 s (bands at 2,527 k-points) on 4 vCPUs (AMD EPYC), summing to 83 s.", "r²SCAN single point with band energies, 2 runs (2 atoms, 11×11×11 k-mesh, bands at 3,393 k-points): 10 to 12 s each on 16 vCPUs (AMD EPYC).", "BoltzTraP2, band interpolation and Boltzmann transport, 4 runs (2 atoms, 3 bands): from 5 s (147 irreducible k-points) to 51 s (2,527 irreducible k-points) on 4 vCPUs, summing to 73 s.", "BoltzTraP2, band interpolation and Boltzmann transport (2 atoms, 3 bands, 6,786 irreducible k-points): 4.3 min on 32 vCPUs (AMD EPYC).", "Together these used 2.6 vCPU-hours."]}}